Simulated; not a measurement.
{"formula": "Nb4H3S8", "space_group": "P-6m2", "property": "relaxed structure and formation energy", "method": {"name": "r²SCAN+rVV10", "program": "dft", "known_error": "On layered crystals in our tests, it missed measured formation enthalpies by 0.08 eV per atom and volumes by 1.9% on average. Its competing phases and elements may have used any of our builds. Put on one zero, their energies agreed within 0.13 meV per atom in nine of ten, but about one magnetic run in fifty ended in another state."}, "notes": ["A learned potential took the relaxation's first steps, and DFT finished it. No distortion of lower symmetry was looked for, except any that an order of spins or orbitals brings, so the crystal may be unstable against one.", "The hull is built from a list of measured and predicted phases of these elements, in the same method. Most of those were relaxed by a learned potential and then loosely by DFT, which in a few left the potential's cell as it was.", "In our tests the cohesive energies of 22 transition metals missed by 0.4 eV per atom on average, and a compound carries its elements' errors in proportion.", "The formation energy leaves out zero-point energy, which matters with so much hydrogen.", "A label such as Nb1 counts that element's sites, in the structure's order.", "The formation energy is relative to bcc Nb, H₂ molecules and orthorhombic S₈.", "Our list of phases has no other structure of this formula, so none was compared.", "The relaxed crystal is itself among the listed phases, one from the Materials Project.", "Its gap is called direct or indirect in the zone of the magnetic cell, which is 4 times as large as the crystal's primitive cell and folds its bands.", "r²SCAN+rVV10 can choose the wrong magnetic order, or give one to a crystal that really has none."], "caution": "Some of these results are doubtful; see the notes after them.", "values": {"formation_energy_eV_per_atom": -1.043, "energy_above_hull_meV_per_atom": 6, "cohesive_energy_eV_per_atom": 4.96, "band_gap_eV": 0.26, "gap_is_direct": false, "least_direct_gap_eV": 0.35, "density_g_per_cm3": 4.33, "volume_Å3_per_atom": 16.15, "magnetic_order": "antiferromagnetic", "kind_of_order_is_decided_in_this_method": true, "net_moment_μB_per_formula_unit": 0.0, "dimensions_of_bonding": 2, "is_polar": false, "nearest_neighbours_Å": {"Nb–H": 1.92, "Nb–S": 2.48}, "neighbours": {"Nb1 and Nb3": "3 H at 1.92 Å and 6 S at 2.52 Å", "Nb2": "6 S at 2.48 Å and 6 Nb at 3.33 Å [NbS₆ trigonal prism]", "H1 and H2": "3 Nb at 1.92 Å", "S1, S2 and S3": "3 Nb at 2.52 Å", "S4": "3 Nb at 2.48 Å"}, "lowest_mixture_of_other_formulas": [{"formula": "NbHS2", "space_group": "R3m", "share_of_atoms": 0.533, "formation_energy_eV_per_atom": -0.999, "structure_is_from": "Alexandria"}, {"formula": "Nb2HS4", "space_group": "Cm", "share_of_atoms": 0.467, "formation_energy_eV_per_atom": -1.107, "structure_is_from": "our own calculations"}], "energy_above_that_mixture_meV_per_atom": 6}, "structure": {"cell": {"a": 3.33, "c": 25.222}, "sites": [["Nb", "1a", 0, 0, 0], ["Nb", "1b", 0, 0, 0.5], ["Nb", "2h", "1/3", "2/3", 0.2514], ["H", "1e", "2/3", "1/3", 0], ["H", "2i", "2/3", "1/3", 0.2515], ["S", "2g", 0, 0, 0.1867], ["S", "2g", 0, 0, 0.3162], ["S", "2h", "1/3", "2/3", 0.0648], ["S", "2h", "1/3", "2/3", 0.438]], "relaxed_in": "r²SCAN+rVV10", "before_relaxation": {"source": "a calculated one from the Materials Project", "space_group": "P-6m2", "cell": {"a": 3.356, "c": 26.283}, "sites": [["Nb", "1a", 0, 0, 0], ["Nb", "1b", 0, 0, 0.5], ["Nb", "2h", "1/3", "2/3", 0.2506], ["H", "1e", "2/3", "1/3", 0], ["H", "2i", "2/3", "1/3", 0.2505], ["S", "2g", 0, 0, 0.1883], ["S", "2g", 0, 0, 0.313], ["S", "2h", "1/3", "2/3", 0.0623], ["S", "2h", "1/3", "2/3", 0.4404]]}}, "notes_on_the_results": {"notes": ["Through their 3 H and 6 S, Nb1 and Nb3 each share faces with 6 Nb. Through its 6 S, Nb2 shares edges with 6 Nb.", "The strongest bonds, judged by their lengths, form layers, and the shortest contact between those is S–S at 3.62 Å.", "In its magnetic order, a distortion shifts atoms by up to 0.02 Å, which is averaged out in the structure that is given.", "Calculated moments can open a gap as narrow as this crystal's in one that is really a metal, as r²SCAN's do in TaSe₂, though a real gap may also be wider."]}, "run_times": {"relaxation_and_ground_state": ["The learned potential PET-MAD, first guess at the structure, which DFT may not use (15 atoms): 11 s on 4 vCPUs (Intel Xeon).", "r²SCAN+rVV10 single point, 2 runs (15 atoms): 16 s (49 k-points, spin-polarised) and 16 s (288 k-points, light settings) on 4 vCPUs (Intel Xeon).", "r²SCAN+rVV10 single point, 6 runs (spin-polarised, light settings): from 11 s (15 atoms, 288 k-points) to 2.7 min (60 atoms, 72 k-points) on 16 vCPUs (Intel Xeon), summing to 6.7 min.", "r²SCAN+rVV10 relaxation, 7 runs (spin-polarised): from 14 s (15 atoms, 512 k-points, 4 steps) to 4.1 min (60 atoms, 128 k-points, 2 steps) on 16 vCPUs, summing to 7.2 min.", "r²SCAN+rVV10 single point (60 atoms, 72 k-points, spin-polarised, light settings): 4.7 min on 16 vCPUs (Intel Xeon).", "r²SCAN+rVV10 single point with band energies, 2 runs (60 atoms, 128 k-points, spin-polarised): 90 s (bands at 11 k-points) and 4.6 min (bands at 38 k-points) on 16 vCPUs.", "Together these used 6.6 vCPU-hours."]}}